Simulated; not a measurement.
{"formula": "Ca2EuBi2", "space_group": "P-3m1", "property": "magnetic ordering temperature, exchange couplings and magnons", "method": {"name": "r²SCAN+U (U = 5.4 eV on Eu) linear response, with a classical Monte Carlo", "program": "The DFT code and UppASD 6.0.2", "known_error": "It gave 0.5 to 2.9 times the measured one, and came within a quarter for none."}, "notes": ["These values belong to the calculated collinear order, which may well not be the real one, and another order would have others.", "The spins are turned slightly, with all the electrons free to relax, and the energy is mapped on E = −Σ J e·e over pairs of unit vectors, so a positive J favours parallel spins.", "The model leaves out anisotropy, which can hold a collinear order against a small gain.", "The Curie–Weiss temperature is much rougher than an ordering temperature, and can have the wrong sign where couplings compete.", "A coupling's neighbours are the number of such pairs that an atom of its first site has, on average.", "With the same couplings, quantum spins S would have mean-field and Curie–Weiss temperatures (S + 1)/S times as large as these classical ones.", "The model leaves out the spins' dipolar energy, which matters where they order at a few kelvin.", "With a U the couplings and magnons may still be too strong. Classical spins order too low, which can hide that in the temperature.", "The values leave out spin–orbit coupling.", "The remaining notes are on the crystal's structure and ground state.", "r²SCAN can make the volume of a compound of divalent Eu 5% too small.", "r²SCAN puts europium's filled 4f states too high, so the real gap may be much wider than r²SCAN's.", "The ground state's two gaps alone don't show whether spin–orbit coupling has inverted the bands.", "With spin–orbit coupling a gap in r²SCAN+rVV10 is usually too narrow, unless the bands are inverted, so it needn't be nearer the real one than the gap without.", "r²SCAN+rVV10 can choose the wrong magnetic order, or give one to a crystal that really has none."], "caution": "Some of these results are doubtful; see the notes after them.", "structure": {"cell": {"a": 5.181, "c": 7.857}, "sites": [["Ca", "2d", "1/3", "2/3", 0.3506], ["Eu", "1a", 0, 0, 0], ["Bi", "2d", "1/3", "2/3", 0.7716]], "relaxed_in": "r²SCAN+rVV10", "starting_structure": "a guess, made by putting other elements into another crystal's structure, and relaxing or resizing it with learned potentials"}, "values": {"neel_temperature_K": null, "mean_field_temperature_K": null, "curie_weiss_temperature_K": -5.5, "model_keeps_the_order": false, "magnon_bandwidth_meV": null, "mean_spins_with_what_they_induce_μB": {"Eu": 7.0}, "chief_couplings": [{"pair": "Eu–Eu", "distance_Å": 5.18, "neighbours": 6, "spins": "parallel", "J_meV": -0.14}, {"pair": "Eu–Eu", "distance_Å": 9.41, "neighbours": 12, "spins": "opposed", "J_meV": -0.03}, {"pair": "Eu–Eu", "distance_Å": 10.36, "neighbours": 6, "spins": "parallel", "J_meV": -0.08}, {"pair": "Eu–Eu", "distance_Å": 11.93, "neighbours": 6, "spins": "opposed", "J_meV": -0.06}, {"pair": "Eu–Eu", "distance_Å": 11.93, "neighbours": 6, "spins": "opposed", "J_meV": 0.0}]}, "ground_state": {"method": "r²SCAN+rVV10", "program": "dft", "energy_above_hull_meV_per_atom": 32, "magnetic_order": "antiferromagnetic", "kind_of_order_is_decided_in_this_method": false}, "notes_on_the_results": {"notes": ["Europium's couplings are weak, so they can be sensitive to the PAW data, to the U, and to the orbitals on which that acts, which here are orthogonalised pseudo-atomic ones.", "In this calculation it is an insulator.", "All of one atom's couplings add up to: Eu −0.85 meV. In such a sum each counts as positive where it favours this order. The model fades them out between 7 and 14 Å, and each sum is of the faded ones, though the chief couplings are given whole. In the model, parallel spins lie 0.29 meV per spin above this order, with the structure held.", "Cooled in UppASD, the model ends in a spiral or canted state, 0.71 meV per spin below this order. In that state the Eu–Eu pairs at 5.18 Å that are parallel in this order have a mean cosine of −0.50, and the Eu–Eu pairs at 10.36 Å that are parallel in this order have a mean cosine of −0.50.", "In a classical Monte Carlo (UppASD) the cooled state orders at 1.3 K, against 2.2 K in mean field. Since that state isn't the collinear order that was calculated, neither of its temperatures is given as a value. Couplings from small turns may not hold so far from the calculated order, so they suggest only that turning some spins would lower it.", "The response is on a k-mesh of 72 points, with a smearing of 0.05 eV.", "The remaining notes are on the crystal's structure and ground state.", "The magnetic order is undecided, since the lowest states are too close to rank with confidence.", "The gap depends on the order: in r²SCAN+rVV10 and on the same k-points, another state, with a net moment of 7.0 μB per formula unit, has a gap that is 0.15 eV narrower."]}, "run_times": {"this_property": ["r²SCAN+U single point (10 atoms, 54 k-points, spin-polarised, light settings): 35 s on 4 vCPUs (Intel Xeon).", "r²SCAN+U single point with exchange couplings (10 atoms, 72 k-points, spin-polarised): 8.1 min on 8 vCPUs (Intel Xeon).", "UppASD, classical Heisenberg Monte Carlo temperature scan with the model's ground state (2 spins and 68 couplings per cell, supercells of some thousands of spins): 2.1 min on 2 vCPUs (AMD EPYC).", "Together these used 71 vCPU-minutes."]}}